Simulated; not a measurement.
{"formula": "HfGeO4", "space_group": "I4_1/a", "property": "Seebeck coefficient against doping and temperature", "of": {"carriers": "holes"}, "method": {"name": "Boltzmann equation at a constant relaxation time, on HSE06's bands with spin–orbit coupling, as our own script fitted them to its levels and r²SCAN's", "program": "Our DFT code and BoltzTraP2 26.3.1", "known_error": "In our only tests with gaps over 1 eV in r²SCAN, on three oxides and TiCoSb, whose gaps reach 2.2 eV, it fell short of all 14 measured coefficients, typically by a third."}, "notes": ["BoltzTraP2 interpolated the bands from 380 k-points that symmetry leaves distinct, and misses further points near the edges by about 1 meV.", "Each mass is that of one parabolic band with as many holes and the same conductivity or Seebeck coefficient.", "The values without an axis are for grains of all orientations side by side.", "While one sign of carrier conducts, the coefficient depends on how the relaxation time changes with energy, and not on its length. The second set of values has scattering in proportion to the density of states, which in doped crystals missed measurements by more, nearly always falling short, and sometimes had the wrong sign.", "Doping only moves the Fermi level in the static crystal's bands, which is crude at 10²¹ per cm³. Phonon drag and polarons are left out, and whether the crystal can be so doped or so heated isn't calculated.", "The remaining notes are on the crystal's structure and ground state.", "The gap in r²SCAN is typically 20 to 30% too narrow, by our tests."], "caution": "Some of these results are doubtful; see the notes after them.", "structure": {"origin_choice": 2, "cell": {"a": 4.854, "c": 10.52}, "sites": [["Hf", "4a", 0, 0.25, 0.125], ["Ge", "4b", 0, 0.25, 0.625], ["O", "16f", 0.1725, 0.0182, 0.2933]], "relaxed_in": "r²SCAN", "starting_structure": "a measured one from the Crystallography Open Database"}, "values": {"net_doping_per_cm3": [1e+18, 1e+19, 1e+20, 1e+21], "seebeck_coefficient_microvolt_per_K": {"300 K": [750, 552, 355, 173], "600 K": [834, 636, 438, 243], "900 K": [873, 674, 476, 279]}, "seebeck_coefficient_with_scattering_by_density_of_states_microvolt_per_K": {"300 K": [663, 466, 274, 120], "600 K": [781, 583, 386, 200], "900 K": [839, 640, 443, 249]}, "seebeck_coefficient_by_axis_microvolt_per_K": {"a": {"300 K": [749, 551, 355, 172], "600 K": [828, 630, 432, 237], "900 K": [864, 666, 467, 270]}, "c": {"300 K": [756, 558, 364, 199], "600 K": [909, 711, 514, 322], "900 K": [955, 757, 559, 361]}}, "conductivity_over_relaxation_time_1e18_per_ohm_m_s": {"300 K": [0.0092, 0.092, 0.91, 8.4], "600 K": [0.0074, 0.074, 0.73, 7.1], "900 K": [0.0062, 0.062, 0.62, 6.1]}, "conductivity_over_relaxation_time_by_axis_1e18_per_ohm_m_s": {"a": {"300 K": [0.013, 0.13, 1.3, 12], "600 K": [0.01, 0.1, 1.0, 9.8], "900 K": [0.0085, 0.085, 0.84, 8.2]}, "c": {"300 K": [0.0013, 0.013, 0.13, 1.1], "600 K": [0.0015, 0.015, 0.15, 1.5], "900 K": [0.0018, 0.018, 0.18, 1.9]}}, "fermi_level_below_the_valence_band_top_eV": {"300 K": [-0.15, -0.09, -0.03, 0.04], "600 K": [-0.38, -0.26, -0.14, -0.01], "900 K": [-0.62, -0.44, -0.26, -0.07]}, "conductivity_mass_in_electron_masses": {"300 K": [3.1, 3.1, 3.1, 3.4], "600 K": [3.8, 3.8, 3.8, 4.0], "900 K": [4.5, 4.5, 4.5, 4.7]}, "seebeck_mass_in_electron_masses": {"300 K": [7.3, 7.3, 7.3, 7.6], "600 K": [7.0, 7.0, 7.0, 6.9], "900 K": [6.3, 6.3, 6.3, 6.2]}, "highest_power_factor_over_relaxation_time_1e10_W_per_m_K2_s": {"300 K": 25, "600 K": 42, "900 K": 47}, "doping_at_that_power_factor_per_cm3": {"300 K": 1e+21, "600 K": 1e+21, "900 K": 1e+21}, "seebeck_coefficient_at_that_power_factor_microvolt_per_K": {"300 K": 173, "600 K": 243, "900 K": 279}, "gap_of_these_bands_eV": 6.19}, "ground_state": {"method": "r²SCAN", "program": "our DFT code", "energy_above_hull_meV_per_atom": 0, "magnetic_order": "none"}, "notes_on_the_results": {"notes": ["The bands are r²SCAN's, corrected by a fit to HSE06's own levels at 38 k-points. Near the edges the fit misses a point that is left out of it by about 4 meV, on average.", "The bands have a gap of 6.19 eV, against a gap of 4.99 eV in r²SCAN with spin–orbit coupling.", "Within 0.3 eV of their top, the valence bands have maxima at Γ (one valley), at Γ (one valley, 0.02 eV lower), at Γ (one valley, 0.14 eV lower) and at a point near k = (0.46, 0.05, 0.01) (4 valleys, 0.23 eV lower). Here k is in the reciprocal axes of the conventional cell. Valleys with a barrier of under 15 meV between them count as one.", "The highest power factor is sought among the dopings of 10¹⁷ to 10²¹ per cm³ that give the coefficient the carriers' own sign, and leave the Fermi level within 0.5 eV of the gap. At 300, 600 and 900 K it is still rising at one of those limits.", "The remaining notes are on the crystal's structure and ground state.", "An estimate puts this formula's other structure higher. It rests on a stored DFT result in VASP's r²SCAN+D4, shifted by a fit to the scale of our DFT code's r²SCAN. Only the shift depends on a structure that a learned potential relaxed."]}, "run_times": {"this_property": ["Our DFT code, r²SCAN+SOC single point with band energies, 7 runs (12 atoms, 75 k-points): from 12 s (bands at 8 k-points) to 1.7 min (bands at 113 k-points) on 16 vCPUs, summing to 4.6 min.", "Gaussian-process model of a hybrid's correction to the bands, 3 runs: 2 s each on 4 vCPUs (AMD EPYC), summing to 6 s.", "Our DFT code, HSE06+SOC single point with band energies, 2 runs (12 atoms, 32 k-points, light settings): 4.2 min (bands at 18 k-points) and 6.1 min (bands at 12 k-points) on 16 vCPUs.", "BoltzTraP2, band interpolation and Boltzmann transport (12 atoms, 9 bands, 380 irreducible k-points): 9 s on 4 vCPUs (AMD EPYC).", "BoltzTraP2, band interpolation and search for valleys (12 atoms, 9 bands, 380 irreducible k-points): 3 s on 4 vCPUs (AMD EPYC).", "Together these used 4.0 vCPU-hours."]}}